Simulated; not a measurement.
{"material": "amorphous Al₂O₃", "defect": "Zr in place of Al", "method": "These results are calculated by density functional theory, in the hybrid HSE06 unless a key names another functional. The film is modelled by 6 periodic cells, with no surface, which were chosen from 8 for a low energy and a wide gap. First the learned potential PET-MAD-S 1.6 quenched them from the melt at about 60 K/ps, with springs to keep hot anions from pairing. r²SCAN then aged each by keeping whichever of over 100 local disturbances lowered it, and r²SCAN+rVV10 relaxed it to zero stress. Plain r²SCAN then relaxed its atoms once more. Each site is a random Al atom of a cell. The film only relaxes about the defect, and isn't melted or annealed with it, so an impurity that was there during growth may be bonded otherwise. Our plane-wave PAW DFT code relaxed each charge at fixed volume and spin, first in r²SCAN (500 eV) from distorted starts and from the neighbouring charges' structures, and then in HSE06 (450 eV) from the best of those, at the k-point (¼, ¼, ¼), with Γ too for the band edges. Spin–orbit coupling and zero-point motion are left out. Charged cells have Kumagai and Oba's correction, and vertical levels that of Gake et al., both in our own code, with the film's dielectric constants from perturbation theory in r²SCAN, at Γ in one to three of its cells.", "known_error": "In our tests, mostly on vacancies, H and main-group guests in oxides and nitrides, a site's thermodynamic level in HSE06 moved by 0.05 eV in VASP at the same structures (root mean square), by 0.2 in a cell four times as large, and by 0.2 with 60% more starts, which moved a mean of six sites by 0.1. Most hardly moved, and a few by 1 eV or more. Those starts moved HSE06's vertical levels by 0.4 eV, and formation energies in both HSE06 and r²SCAN by 0.2, apart from two sites in Si₃N₄. Where we compared them, HSE06's gaps of such cells lay from about 1.5 eV under measured ones (SiO₂ and AlN) to about 1 over (Nb₂O₅), so whether a level near an edge is in a real film's gap isn't settled.", "check_against_measurements": "In HSE06, eleven vertical levels in amorphous oxides were 0.9 eV from measured absorption, photoemission and detrapping energies (root mean square), which misses our bar of 0.6, though an absorption also has the attraction that these leave out. The error in a change was 1.2 eV, against 2.1 for predicting none. HSE06's thermodynamic levels in two silicate glasses failed against redox potentials in melts: under 80% of pairs were in order, and changes were worse than predicting none. A melt compensates each charge and these cells don't, and the errors follow the defect's charge, by about 1 eV for each unit.", "definitions": "A level is the Fermi level at which two relaxed charges are equal in energy, whatever barrier lies between them. A vertical level keeps the atoms of its first charge, and has no attraction between electron and hole. Each method's edges are its own highest filled and lowest empty levels of the same cell with nothing added. They can be tail states, and they and the film's own traps can lie on the miscoordinated atoms that a fast quench leaves. U is the level at which a charge gains an electron less that at which it loses one. It is given only at sites where every carrier is on or beside the defect, and the spin on the Zr changes in both steps with no bond between anions made or broken, so its mean needn't be the difference of the mean levels. A carrier counts as spread if under about half of it lies in a sphere of 15 atoms' volume. So small a cell can't hold a shallow, hydrogen-like state. A state with no unpaired electron is spin-restricted. Each method has its own state of each charge, which is the lowest that it found, except that one with a spread carrier has to be 0.7 eV lower to count, and one with a carrier trapped elsewhere 0.5 eV. Charges that weren't tried can be lower, as the film itself can trap further carriers. A bond is any contact within 0.45 Å of the covalent radii's sum that no third atom bridges at over 80°. Formation energies have the Fermi level at the method's own valence edge, and exchange atoms with ω-Zr and fcc Al. They leave out what the glass itself gained, where undoing the defect shows a gain. If the Zr held all the change, its formal valence would be the charge plus 3. An atom's spin or share is that in its Voronoi cell.", "charges_tried": ["+1", "0", "−1"], "site": "1 of 6", "place_angstrom": [2.34, 6.33, 3.1], "bonds_of_the_Al_that_was_there_in_r2scan": "O at 1.82, O at 1.89, O at 1.94, O at 1.99, O at 2.00, O at 2.22 Å", "the_host_cells_atoms_by_number_of_bonds_in_r2scan": {"Al": {"4": 16, "5": 25, "6": 3}, "O": {"3": 57, "4": 9}}, "structure_before_relaxing_made_from_the_r2scan_host": {"lattice_angstrom": [[10.449, 0.259, -0.019], [0.262, 10.756, 0.165], [-0.018, 0.166, 10.526]], "positions_angstrom": {"Al1": [6.58, 10.98, 6.12], "Al2": [1.52, 3.31, 2.31], "Al3": [10.37, 10.93, 10.51], "Al4": [8.77, 9.14, 6.63], "Al5": [0.96, 8.06, 4.69], "Al6": [7.98, 6.15, 5.68], "Al7": [7.41, 5.79, 0.95], "Al8": [1.61, 1.05, 4.25], "Al9": [8.69, 9.91, 3.99], "Al10": [6.87, 8.11, 9.58], "Al11": [3.22, 6.97, 6.41], "Al12": [0.59, 3.12, 9.96], "Al13": [7.49, 10.69, 8.89], "Al14": [1.97, 8.17, 0.34], "Al15": [7.81, 3.78, 6.49], "Al16": [9.69, 1.61, 2.25], "Al17": [3.84, 7.44, 8.91], "Al18": [6.01, 8.2, 6.85], "Al19": [8.77, 5.45, 8.91], "Al20": [4.64, 2.1, 4.0], "Al21": [2.36, 0.94, 8.54], "Al22": [9.95, 7.95, 9.27], "Al23": [9.3, 7.01, 3.03], "Al24": [0.28, 5.63, 0.72], "Al25": [6.92, 1.86, 1.5], "Al26": [3.53, 3.02, 10.41], "Al27": [8.29, 2.46, 8.82], "Al28": [2.07, 0.73, 1.0], "Al29": [0.48, 2.52, 6.94], "Al30": [1.43, 8.69, 7.69], "Al31": [4.79, 7.46, 1.51], "Al32": [3.37, 9.71, 3.6], "Al33": [5.03, 2.28, 7.23], "Al34": [3.55, 10.23, 6.75], "Al35": [7.92, 4.07, 3.42], "Al36": [2.69, 4.0, 5.0], "Al37": [4.94, 5.2, 5.42], "Al38": [5.03, 4.35, 2.28], "Al39": [3.0, 4.25, 7.91], "Al40": [9.11, 1.53, 5.36], "Al41": [6.05, 3.78, 9.64], "Al42": [5.94, 10.16, 3.1], "Al43": [8.3, 9.64, 1.15], "O44": [1.94, 4.58, 3.37], "O45": [7.37, 9.26, 7.85], "O46": [2.87, 2.28, 4.47], "O47": [5.61, 1.81, 5.51], "O48": [8.24, 3.07, 4.85], "O49": [7.26, 5.09, 9.97], "O50": [0.45, 1.38, 5.6], "O51": [5.01, 6.96, 5.99], "O52": [10.07, 8.86, 7.75], "O53": [2.48, 8.13, 3.67], "O54": [6.75, 4.95, 2.36], "O55": [8.8, 0.74, 9.12], "O56": [8.7, 5.3, 7.07], "O57": [3.09, 5.77, 5.11], "O58": [8.58, 5.74, 4.06], "O59": [0.42, 1.44, 0.49], "O60": [3.13, 1.2, 10.1], "O61": [4.38, 0.35, 3.52], "O62": [6.9, 3.4, 7.97], "O63": [2.2, 10.81, 2.81], "O64": [1.96, 10.34, 7.85], "O65": [0.55, 2.14, 3.14], "O66": [9.4, 3.76, 9.33], "O67": [7.03, 10.84, 1.94], "O68": [7.63, 7.79, 6.01], "O69": [8.44, 10.92, 6.26], "O70": [6.68, 4.94, 5.61], "O71": [0.93, 1.95, 8.52], "O72": [2.21, 3.86, 9.5], "O73": [0.57, 3.97, 1.0], "O74": [9.1, 6.2, 1.45], "O75": [1.55, 7.63, 6.25], "O76": [3.39, 8.48, 7.52], "O77": [3.28, 6.01, 8.01], "O78": [5.64, 2.51, 2.51], "O79": [9.16, 0.23, 1.28], "O80": [1.66, 3.81, 6.61], "O81": [7.11, 9.7, 10.31], "O82": [8.29, 7.22, 9.16], "O83": [4.59, 4.06, 4.02], "O84": [6.38, 7.2, 0.72], "O85": [4.09, 6.06, 2.31], "O86": [1.51, 6.75, 1.33], "O87": [4.86, 3.98, 0.5], "O88": [5.26, 9.76, 6.36], "O89": [4.51, 3.19, 8.81], "O90": [9.11, 2.58, 7.05], "O91": [0.46, 6.75, 3.66], "O92": [5.56, 7.6, 8.55], "O93": [9.7, 9.16, 10.57], "O94": [8.35, 2.8, 2.16], "O95": [4.81, 8.87, 2.59], "O96": [3.57, 1.15, 7.28], "O97": [8.56, 8.64, 2.68], "O98": [4.19, 3.9, 6.51], "O99": [6.98, 2.36, 10.28], "O100": [3.71, 7.99, 10.61], "O101": [1.62, 10.07, 10.91], "O102": [6.21, 0.95, 7.76], "O103": [2.65, 10.26, 5.2], "O104": [9.19, 0.72, 3.74], "O105": [2.79, 2.45, 1.48], "O106": [7.01, 10.05, 4.48], "O107": [9.82, 9.03, 5.05], "O108": [10.35, 6.18, 9.54], "O109": [1.44, 7.9, 9.27], "Zr110": [2.34, 6.33, 3.1]}}, "gap_in_hse06_ev": 5.67, "gap_in_r2scan_ev": 4.57, "levels": [{"charges": "+1/0", "above_valence_edge_in_hse06_ev": 4.94, "below_conduction_edge_in_hse06_ev": 0.73, "above_valence_edge_in_r2scan_ev": 4.05}, {"charges": "0/−1", "above_valence_edge_in_hse06_ev": 5.17, "below_conduction_edge_in_hse06_ev": 0.5, "above_valence_edge_in_r2scan_ev": 4.37}], "vertical_levels": [{"from_charge": "0", "to_charge": "+1", "above_valence_edge_in_hse06_ev": 3.08, "below_conduction_edge_in_hse06_ev": 2.59}], "u_by_charge_in_hse06_ev": {"0": 0.23}, "states_in_hse06": [{"charge": "+1", "unpaired_electrons": 0, "lowest_of_the_charges_tried_at_fermi_levels": "below 4.94 eV", "formation_energy_in_r2scan_ev": -3.55, "correction_included_in_hse06_ev": 0.45, "bonds_of_the_added_Zr": "O at 1.99, O at 2.04, O at 2.05, O at 2.15, O at 2.15, O at 2.18 Å", "unpaired_electrons_tried_in_either_method": [0], "starts": {"HSE06": 1, "r²SCAN": 7}, "largest_force_ev_per_angstrom": 0.033, "relaxed_positions_of_atoms_that_moved_over_0.15_angstrom": {"Al36": [2.67, 3.91, 5.14], "O44": [1.81, 4.44, 3.53], "O85": [4.24, 6.07, 2.2]}}, {"charge": "0", "unpaired_electrons": 1, "carriers": "on or beside the defect", "lowest_of_the_charges_tried_at_fermi_levels": "above 4.94 eV and below 5.17 eV", "formation_energy_in_r2scan_ev": 0.5, "bonds_of_the_added_Zr": "O at 2.04, O at 2.07, O at 2.09, O at 2.12, O at 2.17, O at 2.29 Å", "atoms_with_most_spin": [{"atom": "Zr110", "spin": 0.29}, {"atom": "Al14", "spin": 0.19, "from_the_added_atom_angstrom": 3.2, "bonds": "O at 1.76, O at 1.79, O at 1.81, O at 1.82 Å"}], "unpaired_electrons_tried_in_either_method": [1], "starts": {"HSE06": 1, "r²SCAN": 9}, "largest_force_ev_per_angstrom": 0.023, "relaxed_positions_of_atoms_that_moved_over_0.15_angstrom": {"Al5": [0.9, 8.1, 4.83], "O53": [2.54, 8.22, 4.06], "O75": [1.46, 7.54, 6.36], "O85": [4.32, 6.0, 2.21], "O86": [1.41, 6.68, 1.2], "O91": [0.42, 6.95, 3.62], "Zr110": [2.46, 6.46, 3.03]}}, {"charge": "−1", "unpaired_electrons": 0, "carriers": "on or beside the defect", "lowest_of_the_charges_tried_at_fermi_levels": "above 5.17 eV", "formation_energy_in_r2scan_ev": 4.88, "correction_included_in_hse06_ev": -0.01, "bonds_of_the_added_Zr": "O at 2.07, O at 2.09, O at 2.09, O at 2.13, O at 2.18, O at 2.35 Å", "other_minima": [{"uncorrected_energy_over_this_in_hse06_ev": 0.85, "unpaired_electrons": 2, "carriers": "some trapped elsewhere in the film"}], "unpaired_electrons_tried_in_either_method": [0, 2], "starts": {"HSE06": 2, "r²SCAN": 11}, "largest_force_ev_per_angstrom": 0.034, "relaxed_positions_of_atoms_that_moved_over_0.15_angstrom": {"Al5": [0.9, 8.1, 4.9], "Al14": [2.15, 8.16, 0.5], "Al17": [3.93, 7.38, 8.77], "Al24": [0.16, 5.54, 0.65], "Al31": [4.65, 7.58, 1.47], "O53": [2.61, 8.15, 4.26], "O75": [1.41, 7.49, 6.43], "O85": [4.3, 5.96, 2.21], "O86": [1.36, 6.62, 1.22], "O91": [0.42, 7.01, 3.63], "O95": [4.93, 8.81, 2.76], "O100": [3.83, 7.96, 10.39], "O109": [1.39, 7.94, 9.41], "Zr110": [2.45, 6.52, 3.0]}}]}